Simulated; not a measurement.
{"formula": "Rb3USn2S6", "space_group": "C2/m", "property": "electric field gradients and quadrupole couplings", "method": {"name": "r²SCAN+rVV10", "program": "dft", "known_error": "In our tests on 74 crystals, none a known magnet or with a U, 83 quadrupole couplings lay typically 10% from the measured ones, but small ones can be far off, and in four salts with nearly degenerate d orbitals Fe's Mössbauer splittings were mostly 1.6 to 3 times too large."}, "notes": ["The gradients are for atoms at rest. Vzz is the tensor's principal value of largest size. A coupling is the size of eQVzz/h, for the isotope's tabulated quadrupole moment Q (Stone, IAEA, INDC(NDS)-0833, 2021). A site's number counts its element's sites in the structure's order.", "Spin–orbit coupling is left out, which can move the gradients at and beside U and Sn. In our tests it moved some heavy elements' by next to nothing, and Bi's in Bi₂Se₃ by over half.", "The gradients are those of the magnetic state, whose order, uneven filling of the orbitals or slight distortion can give a site a gradient or an asymmetry that the structure's symmetry forbids. Where it makes a site's atoms differ, the largest is given. An NQR line leaves out the hyperfine field of that order, which would split it.", "The remaining notes are on the crystal's structure and ground state.", "A partly filled 5f shell has several states in r²SCAN, and a calculation can end in one that is up to 0.1 eV per atom above the lowest, with another gap and another ranking of the magnetic orders.", "The ground state's moments on uranium are the spins alone, without the orbital moments that spin–orbit coupling brings. The real moments on uranium, and their order, may be quite different, or they may vanish.", "r²SCAN puts the filled 5f levels of uranium too high and the empty ones too low, so the real gap may be much wider than r²SCAN's.", "With spin–orbit coupling a gap in r²SCAN+rVV10 is usually too narrow, so it needn't be nearer the real one than the gap without.", "r²SCAN+rVV10 can choose the wrong magnetic order, or give one to a crystal that really has none."], "values": {"sites": {"Rb1": {"Vzz_1e21_V_per_m2": -6.47, "asymmetry": 0.0, "Vzz_axis": "at 38° to its shortest bond (to S)", "isotope": "87Rb", "quadrupole_coupling_size_MHz": 20.9, "highest_NQR_line_MHz": 10.4}, "Rb2": {"Vzz_1e21_V_per_m2": -5.56, "asymmetry": 0.09, "Vzz_axis": "at 37° to its shortest bond (to S)", "isotope": "87Rb", "quadrupole_coupling_size_MHz": 18.0, "highest_NQR_line_MHz": 8.99}, "U": {"Vzz_1e21_V_per_m2": null}, "Sn": {"Vzz_1e21_V_per_m2": -0.65, "asymmetry": 0.71}, "S1": {"Vzz_1e21_V_per_m2": -3.72, "asymmetry": 0.15, "isotope": "33S", "quadrupole_coupling_size_MHz": 6.25, "highest_NQR_line_MHz": 3.14}, "S2": {"Vzz_1e21_V_per_m2": -3.66, "asymmetry": 0.04, "isotope": "33S", "quadrupole_coupling_size_MHz": 6.14, "highest_NQR_line_MHz": 3.07}}}, "structure": {"cell": {"a": 7.264, "b": 12.543, "c": 7.78, "beta": 107.93}, "sites": [["Rb", "2a", 0, 0, 0], ["Rb", "4g", 0, 0.3232, 0], ["U", "2d", 0, 0.5, 0.5], ["Sn", "4h", 0, 0.1653, 0.5], ["S", "4i", 0.2593, 0, 0.6965], ["S", "8j", 0.2176, 0.3462, 0.6922]], "relaxed_in": "r²SCAN+rVV10", "starting_structure": "a calculated one from the Alexandria database"}, "ground_state": {"method": "r²SCAN+rVV10", "program": "dft", "energy_above_hull_meV_per_atom": 5, "magnetic_order": "antiferromagnetic"}, "notes_on_the_results": {"notes": ["In 10²¹ V/m², Vzz comes out as +16.7 (asymmetry 0.08) at U. That isn't given as a value, since the f shell may be partly filled, and this calculation can't be relied on for which of its orbitals are filled."]}, "run_times": {"this_property": ["r²SCAN+rVV10 single point with electric field gradients (24 atoms, 90 k-points, spin-polarised): 98 s on 16 vCPUs (Intel Xeon)."]}}